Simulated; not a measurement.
{"material": "amorphous Si₆₅Ba₃₅ oxynitride with 55% N", "nominal_atomic_percent": {"Ba": 15.26, "N": 31.03, "O": 25.38, "Si": 28.33}, "how_its_cells_were_made": "The learned potential PET-MAD-S 1.6 cooled 6 melts of about 102 atoms (starting temperature 3400 to 4200 K) at 76 to 93 K/ps, with its pressure corrected to DFT's, to 45% of their starting temperature, and then to 300 K in a few ps. VASP, in r²SCAN+rVV10 without spin, then relaxed each glass's atoms and volume at 0 K. Springs kept the hot anions from pairing. So fast a quench leaves more disorder than a real glass has, and the composition may really crystallise or unmix.", "cell": "Number 5 of 6. One cell's values scatter about the glass's.", "atoms_in_the_cell": {"Ba": 16, "N": 32, "O": 26, "Si": 29}, "structure": {"method": "A learned potential's quench, last relaxed in r²SCAN+rVV10 by our DFT code.", "cubic_cell_side_angstrom": 11.627, "positions_angstrom": {"Ba": [[6.76, 9.61, 8.73], [0.62, 2.82, 3.18], [5.53, 2.18, 8.03], [0.93, 10.86, 11.54], [10.61, 5.7, 4.42], [8.98, 6.62, 7.52], [2.86, 5.47, 9.85], [6.98, 5.46, 10.24], [0.8, 7.21, 1.02], [9.48, 2.03, 9.69], [1.83, 2.46, 7.0], [5.87, 7.52, 4.61], [0.3, 8.33, 8.97], [9.85, 11.36, 3.17], [8.24, 7.97, 1.21], [2.82, 5.41, 4.69]], "N": [[7.16, 0.33, 6.86], [3.34, 8.65, 4.86], [7.38, 0.58, 4.28], [3.8, 6.83, 6.96], [7.74, 3.13, 6.04], [8.53, 0.84, 1.03], [7.98, 10.19, 11.15], [4.6, 9.86, 0.3], [5.5, 10.55, 4.67], [0.64, 9.86, 4.37], [1.31, 8.23, 6.31], [10.3, 8.24, 5.81], [5.97, 0.67, 11.35], [9.59, 3.3, 2.16], [5.34, 7.92, 2.07], [9.52, 5.76, 0.28], [6.49, 10.7, 2.01], [3.43, 5.82, 0.95], [10.49, 11.02, 9.77], [3.29, 0.66, 0.38], [11.12, 10.63, 6.91], [4.58, 3.96, 2.67], [1.47, 10.88, 8.91], [11.24, 1.36, 7.83], [4.65, 1.12, 2.95], [3.77, 10.28, 2.69], [1.65, 0.37, 2.64], [4.15, 10.44, 9.71], [6.86, 3.03, 1.34], [4.53, 3.22, 11.55], [4.94, 7.4, 10.85], [0.36, 0.93, 5.03]], "O": [[5.79, 5.21, 5.97], [2.37, 2.55, 9.99], [11.5, 5.11, 2.06], [1.25, 7.23, 3.59], [3.5, 9.57, 7.45], [9.51, 1.06, 5.62], [10.52, 9.12, 0.06], [6.94, 2.89, 10.23], [9.49, 4.82, 9.27], [4.96, 4.8, 8.44], [2.88, 2.79, 4.38], [6.15, 5.63, 1.2], [10.88, 3.76, 11.34], [9.08, 8.99, 3.4], [9.2, 8.57, 9.39], [2.84, 11.33, 5.02], [0.15, 6.03, 10.14], [3.62, 0.63, 7.76], [0.78, 4.44, 5.43], [6.47, 6.95, 7.86], [5.38, 2.85, 4.96], [2.36, 3.21, 1.05], [7.76, 9.51, 5.65], [6.94, 4.61, 3.69], [2.38, 8.43, 10.7], [8.24, 6.99, 4.96]], "Si": [[3.71, 4.19, 1.2], [10.94, 0.65, 6.31], [5.1, 9.56, 1.84], [3.27, 0.26, 2.16], [8.91, 8.47, 4.91], [11.54, 11.39, 8.47], [3.97, 8.84, 10.72], [1.37, 11.48, 4.26], [9.54, 9.79, 10.5], [4.52, 11.35, 11.16], [10.29, 4.49, 1.16], [3.08, 10.9, 8.4], [5.22, 6.0, 7.39], [6.57, 3.96, 5.2], [1.63, 8.45, 4.53], [3.04, 8.29, 6.58], [6.94, 10.95, 5.53], [7.31, 11.36, 0.52], [7.93, 1.48, 5.77], [3.86, 10.23, 4.41], [8.39, 2.38, 1.57], [10.43, 5.2, 10.53], [6.05, 2.42, 11.5], [11.55, 9.33, 5.94], [6.01, 0.07, 3.35], [4.31, 2.6, 3.74], [3.03, 2.3, 11.4], [4.85, 6.81, 0.87], [6.2, 4.34, 2.24]]}}, "density": {"method": "The volume that VASP's r²SCAN+rVV10 gave after the learned potential's quench.", "known_error": "It was 4% from the measured density (root mean square) in 45 oxide glasses and dense films.", "g_per_cm3": 4.09}, "thermal_conductivity": {"method": "Calculated by the harmonic theory of Allen and Feldman, in r²SCAN+rVV10 without spin, by our plane-wave PAW DFT code. That relaxed the cell's atoms again at its volume, to 0.003 eV/Å, and found its force constants by perturbation theory, at 500 eV and Γ. They were interpolated to 4×4×4 wavevectors, with the long-ranged forces of the Born charges. A mode's diffusivity sums its couplings to the others by the heat flux, and we gave that sum's delta function a Gaussian's standard deviation of 1.3 meV, which is four spacings of the lower half of the modes. The modes have Bose–Einstein statistics, and the structure is frozen at every temperature. Anharmonicity, the long free paths of sound waves, any electrons' heat and a film's interfaces are left out.", "known_error": "It usually reads low, and it failed its check on films. For about 55 bulk oxide glasses at room temperature, it gave a median 0.8 of the measured value, and 0.65 to 1.1 for eight in ten. About a quarter of those were measured as diffusivities, which we multiplied by our own heat capacities. For 19 oxide and nitride films the median was 0.8 too, but that range was 0.5 to 1.6, and it predicted the changes between one laboratory's films no better than assuming none. In–Zn and In–Ga–Zn oxides read 0.45 to 0.75, and no oxide of Hf or Zr could be checked. Other temperatures are nearly unchecked, and the cold values can be much lower still, as Si₃N₄'s was at 100 K.", "at_300_k_w_per_m_k": 0.587, "along_x_y_and_z_at_300_k_w_per_m_k": [0.643, 0.636, 0.483], "by_temperature_w_per_m_k": {"100 K": 0.285, "150 K": 0.397, "200 K": 0.48, "250 K": 0.541, "300 K": 0.587, "400 K": 0.65, "500 K": 0.688, "600 K": 0.712}}, "dielectric_response": {"method": "Perturbation theory in r²SCAN+rVV10 by our DFT code, on a shifted 2×2×2 mesh, with the ions' part from the harmonic modes at Γ. One soft mode can dominate that part in a cell.", "known_error": "These weren't themselves checked against measurements. In 356 oxide cells both constants were a median 2% above those of a method in VASP, whose static constant erred by about 25% against measured oxides. That one was 1.6 to 1.8 times too high for five of nine films with much La or Zr, and only 0.4 to 0.6 of the four highest measured constants, those of Nb₂O₅, SrTa₂O₆, LaLuO₃ and a bismuth borate.", "electronic_dielectric_constant": 3.51, "static_dielectric_constant": 10.3, "mean_born_charges_e": {"Ba": 2.68, "N": -2.35, "O": -2.06, "Si": 2.96}}, "run_times": ["r²SCAN+rVV10 relaxation, perturbation theory with a field and Allen–Feldman sums in our DFT code (103 atoms): 557 s on 16 vCPUs (AMD EPYC)."]}